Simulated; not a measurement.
{"formula": "Pd5Au2", "space_group": "C2/c", "property": "orbital make-up of the electronic states", "method": {"name": "r²SCAN, with Löwdin's projections of the states", "program": "our DFT code", "known_error": "In our tests on 61 crystals, our DFT code and VASP agreed within 0.05 eV on a centre and 1 point on a share nine times in ten, but another choice of orbitals often changes a share by 10 to 60% of itself, and typically moves a centre by 0.1 eV, or by 0.3 for an early metal's d and 0.7 for a metal's p."}, "notes": ["Our DFT code projects the states on free atoms' orbitals, made orthogonal by Löwdin's method, and our own script averages over energy, so counts and shares are approximate.", "A shell's centre is the mean energy of the middle 80% of its filled states, over all its element's atoms, and its marks are the means around their 10% and 90% points. Its count includes its share of the bonds, so a formally empty shell has one too.", "Energies are from the Fermi level, and states are counted down to −12 eV. A shell may have gaps between its marks, so its centre is a mean and needn't be a level. Weight in a distant band can pull a mark far out, and the centre too.", "Densities of states are of both spins, and are converged to about 5%, except beside narrow peaks and in dips. Those at the Fermi level are averaged over about 0.1 eV, so beside a steep edge they take in its tail.", "The rest of the states lies in shells that aren't named, such as most elements' outer s, or in no orbital, as between the atoms. Most metals' empty p shells aren't projected on, so their neighbours' counts and shares take in part of that weight.", "These states are calculated without spin–orbit coupling, which would split Au 5d."], "caution": "The crystal's structure or ground state is in some doubt; see the notes after the results.", "structure": {"cell": {"a": 12.549, "b": 4.837, "c": 7.258, "beta": 91.91}, "sites": [["Pd", "4e", 0, 0.1644, 0.25], ["Pd", "8f", 0.1452, 0.1657, 0.965], ["Pd", "8f", 0.2151, 0.3328, 0.3195], ["Au", "8f", 0.0731, 0.3323, 0.6061]], "relaxed_in": "r²SCAN", "starting_structure": "a calculated one from the Alexandria database"}, "values": {"filled_shells": {"Pd 4d": {"electrons_per_atom": 9.3, "centre_eV": -2.22, "lower_mark_eV": -4.6, "upper_mark_eV": -0.4}, "Au 5d": {"electrons_per_atom": 9.7, "centre_eV": -3.92, "lower_mark_eV": -5.5, "upper_mark_eV": -1.2}}, "states_at_the_fermi_level_per_eV_per_atom": 1.11, "mean_states_per_eV_per_atom_in_ranges_from_the_fermi_level": {"−1.5 to 0 eV": 1.84, "−0.3 to 0 eV": 1.75, "0 to 0.3 eV": 0.78, "0 to 1.5 eV": 0.36}, "shares_at_the_fermi_level_percent": {"Pd 4d": 84, "Au 5d": 8, "the rest": 8}, "states_at_the_fermi_level_per_eV_per_atom_of_its_element": {"Pd 4d": 1.32, "Au 5d": 0.29}}, "ground_state": {"method": "r²SCAN", "program": "our DFT code", "energy_above_hull_meV_per_atom": 39, "magnetic_order": "ferromagnetic"}, "notes_on_the_results": {"notes": ["Within 1.5 eV of the Fermi level the density of states, per eV and atom and averaged over about 0.1 eV, is highest (2.48) at −0.35 eV. Within 1.5 eV of the Fermi level it is lowest (0.23) at +0.75 eV.", "The remaining notes are on the crystal's structure and ground state.", "DFT often gives a metal weak moments that the real one lacks, so this one's may not be real."]}, "run_times": {"this_property": ["Our DFT code, r²SCAN single point with density of states (14 atoms, 320 k-points, 2,025-point k-mesh for the density of states, spin-polarised): 5.8 min on 16 vCPUs (Intel Xeon)."]}}